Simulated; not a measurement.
{"formula": "Li2Pt3B", "space_group": "P4_332", "property": "relaxed structure and ground state", "method": {"name": "rev-vdW-DF2", "program": "VASP 6.6.1", "in_general": "The crystal is relaxed with density functional theory in VASP, a plane-wave PAW code, using rev-vdW-DF2, a nonlocal van der Waals functional, with spin. DFT starts from a learned potential's guess (PET-MAD or PET-OMat) where that lies near the starting structure, and from the starting structure too where the guess goes far. A few collinear magnetic orders are tried wherever a moment survives, and the relaxation keeps the starting symmetry unless such an order lowers it. All this is at 0 K, for perfectly ordered crystals, without zero-point energy, spin–orbit coupling or a Hubbard U. VASP gives the energies, forces and stresses, and our own optimiser moves the atoms and the cell, with the stress corrected for the finite cutoff."}, "structure": {"cell": {"a": 6.806}, "sites": [["Li", "8c", 0.4464, 0.4464, 0.4464], ["Pt", "12d", 0.125, 0.6891, 0.5609], ["B", "4a", 0.125, 0.125, 0.125]], "relaxed_in": "rev-vdW-DF2", "starting_structure": "a measured one from the Crystallography Open Database", "before_relaxation": {"space_group": "P4_332", "cell": {"a": 6.755}, "sites": [["Li", "8c", 0.457, 0.457, 0.457], ["Pt", "12d", 0.125, 0.6921, 0.5579], ["B", "4a", 0.125, 0.125, 0.125]]}}, "values": {"volume_Å3_per_atom": 13.14, "density_g_per_cm3": 12.85, "formation_energy_eV_per_atom": -0.552, "band_gap_eV": 0.0, "magnetic_order": "none"}, "measured": ["Measured at an unlisted temperature: a = 6.755 Å (Eibenstein and Jung, Journal of Solid State Chemistry, 1997; COD 1511225). The relaxed volume is 2.3% larger. In the measured cell, the relaxed fractional coordinates put every atom within 0.13 Å of its measured place. One Pt atom's 2 nearest Li in the measured crystal lie at a mean of 2.63 Å, and in the relaxed one the same atoms lie at a mean of 2.76 Å. Either the calculation or the measurement may be at fault, since published coordinates are often much less sure than the cell."], "notes_on_the_results": {"notes": ["Relaxed Li₂Pt₃B: space group P4_332, 24 atoms in the primitive cell, 13.14 Å³ per atom, 12.85 g/cm³", "Neighbours: Li has 3 Li at 2.59 Å and 9 Pt (3 at 2.76, 3 at 2.82 and 3 at 2.85 Å). Pt has 2 B at 2.16 Å (149° apart), 6 Li (2 at 2.76, 2 at 2.82 and 2 at 2.85 Å) and 4 Pt at 2.77 Å. B has 6 Pt at 2.16 Å.", "Formation energy: −0.552 eV per atom, from bcc Li (space group Im-3m), fcc Pt (space group Fm-3m) and α-rhombohedral B (space group R-3m).", "Magnetism: no moments. No lower state came from starting with parallel spins.", "Band gap (rev-vdW-DF2): none, so it is a metal. The density of states at the Fermi level, averaged over about 0.1 eV, is 0.36 per eV per atom."]}, "run_times": {"this_calculation": ["VASP, rev-vdW-DF2 single point, 4 runs (24 atoms): from 38 s (5×5×5 k-mesh, light settings) to 2.4 min (128 k-points) on 32 vCPUs, summing to 5.3 min.", "The learned potential PET-OMat, finite-difference Hessian to precondition DFT's relaxation, 2 runs (24 atoms): 9 to 10 s each on 4 vCPUs (AMD EPYC).", "VASP, rev-vdW-DF2 relaxation, 2 runs (24 atoms, 3 steps): 2.5 min (54 k-points) and 3.4 min (128 k-points) on 32 vCPUs (AMD EPYC).", "VASP, rev-vdW-DF2 single point with band energies (24 atoms, 128 k-points, bands at 36 k-points): 3.5 min on 32 vCPUs (AMD EPYC).", "Together these used 7.9 vCPU-hours."]}}